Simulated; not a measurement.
{"material": "amorphous Sb₃₂Ag₅Se₆₃", "nominal_atomic_percent": {"Ag": 5.0, "Sb": 32.0, "Se": 63.0}, "how_its_cells_were_made": "The learned potential PET-MAD-S 1.6 cooled 6 melts of about 100 atoms (starting temperature 1100 to 1300 K) at 8.7 to 9.9 K/ps, under 1 GPa and with its pressure corrected to DFT's, to 45% of their starting temperature, and then to 300 K in a few ps. VASP, in r²SCAN+rVV10 without spin, then relaxed each glass's atoms and volume at 0 K. The melts were cooled under a load, which was chosen to bring six trial glasses near their measured densities. So fast a quench leaves more disorder than a real glass has, and the composition may really crystallise or unmix.", "cell": "Number 6 of 6. One cell's values scatter about the glass's.", "atoms_in_the_cell": {"Ag": 5, "Sb": 33, "Se": 65}, "structure": {"method": "A learned potential's quench, last relaxed in r²SCAN+rVV10 by our DFT code.", "cubic_cell_side_angstrom": 14.381, "positions_angstrom": {"Ag": [[0.01, 7.88, 5.39], [6.97, 4.85, 4.64], [8.05, 10.57, 11.6], [8.19, 4.78, 0.61], [1.37, 3.94, 14.37]], "Sb": [[11.04, 11.44, 3.47], [6.16, 8.05, 9.27], [2.48, 4.14, 3.95], [13.37, 13.65, 8.76], [7.9, 11.81, 0.48], [9.85, 12.4, 7.54], [9.62, 8.15, 2.36], [10.97, 5.86, 5.46], [7.27, 13.35, 4.2], [3.22, 10.83, 10.88], [10.42, 2.44, 3.53], [1.48, 9.62, 2.01], [0.1, 6.64, 9.4], [11.86, 4.79, 0.37], [0.07, 0.36, 1.25], [14.28, 11.62, 12.47], [11.55, 8.99, 8.5], [3.5, 0.25, 3.68], [14.22, 1.76, 11.94], [8.53, 5.03, 7.97], [6.45, 11.71, 8.17], [6.37, 1.64, 8.19], [4.75, 9.34, 4.04], [11.05, 5.56, 11.16], [6.16, 6.46, 12.57], [0.19, 12.18, 4.51], [5.08, 1.43, 0.77], [7.23, 0.07, 11.81], [4.01, 6.76, 1.33], [10.09, 2.07, 7.59], [3.7, 5.94, 7.23], [14.17, 3.06, 8.2], [2.72, 14.09, 8.13]], "Se": [[12.46, 6.94, 1.98], [6.89, 6.55, 6.74], [13.77, 5.06, 13.14], [4.29, 9.5, 1.43], [9.45, 4.92, 3.5], [5.78, 12.46, 10.64], [5.93, 8.98, 11.89], [7.0, 3.72, 9.6], [8.4, 0.21, 9.1], [1.82, 11.71, 8.7], [1.78, 1.33, 13.81], [12.33, 1.59, 9.57], [4.67, 9.75, 8.02], [12.59, 2.88, 2.11], [8.0, 10.9, 5.03], [4.33, 3.1, 11.93], [4.72, 3.12, 5.01], [1.28, 1.88, 3.94], [9.09, 13.36, 2.29], [5.3, 12.48, 2.84], [3.5, 4.08, 1.55], [9.01, 6.67, 10.01], [1.4, 7.02, 1.67], [13.42, 10.02, 3.62], [8.77, 2.33, 1.02], [3.62, 6.23, 13.1], [10.92, 2.49, 13.61], [12.48, 7.79, 11.06], [6.82, 1.93, 2.62], [1.09, 5.58, 6.96], [10.62, 10.26, 1.11], [11.89, 11.02, 6.74], [1.33, 3.3, 10.35], [0.73, 14.01, 10.75], [1.27, 8.28, 13.2], [5.87, 13.51, 13.97], [9.22, 12.54, 12.8], [12.62, 13.58, 3.43], [9.6, 3.07, 11.82], [1.23, 9.08, 10.97], [3.92, 3.28, 7.25], [14.08, 8.76, 7.89], [7.94, 2.38, 6.01], [0.58, 0.41, 6.88], [8.26, 10.04, 8.92], [7.45, 9.71, 3.05], [4.78, 1.05, 10.77], [11.44, 10.48, 10.66], [6.7, 6.87, 0.7], [13.76, 9.47, 14.09], [4.8, 6.68, 3.85], [12.99, 13.3, 14.03], [11.87, 3.16, 5.74], [1.83, 12.9, 2.37], [10.79, 12.72, 10.02], [10.38, 8.41, 4.77], [3.87, 13.27, 5.88], [2.41, 11.97, 13.1], [3.8, 6.57, 9.67], [2.12, 9.5, 4.61], [12.43, 5.14, 8.65], [11.14, 14.38, 6.43], [13.21, 5.96, 3.96], [6.2, 3.04, 13.39], [10.05, 6.34, 13.63]]}}, "density": {"method": "The volume that VASP's r²SCAN+rVV10 gave after the learned potential's quench.", "known_error": "It was about 4% under the measured density in 32 chalcogenide glasses and films.", "g_per_cm3": 5.41}, "thermal_conductivity": {"method": "Calculated by the harmonic theory of Allen and Feldman, in r²SCAN+rVV10 without spin, by our plane-wave PAW DFT code. That relaxed the cell's atoms again at its volume, to 0.003 eV/Å, and found its force constants by perturbation theory, at 420 eV and Γ. They were interpolated to 4×4×4 wavevectors. The long-ranged forces of the Born charges are left out in this cell, where the filled and empty levels at that k-point, which may be a defect's, lie within 0.5 eV, and the levels there are smeared by 0.05 eV. A mode's diffusivity sums its couplings to the others by the heat flux, and we gave that sum's delta function a Gaussian's standard deviation of 0.33 meV, which is four spacings of the lower half of the modes. The modes have Bose–Einstein statistics, and the structure is frozen at every temperature. Anharmonicity, the long free paths of sound waves, any electrons' heat and a film's interfaces are left out.", "known_error": "It usually reads low, and it failed its check on changes. For about 35 chalcogenide glasses and films at room temperature, it gave a median of about 0.75 of the measured value, and 0.6 to 1.15 for eight in ten. Most bulk selenides read about 0.7, as did Ge₂Sb₂Te₅, the best-measured film, while one laboratory's films and two Te-rich glasses mostly read high. It followed the changes among bulk Ge–Ga–Se glasses, but among like tellurides it did worse than assuming none. Other temperatures are unchecked, and many such glasses soften or crystallise below 600 K.", "cautions": ["Some of these results are doubtful; see the notes after them."], "at_300_k_w_per_m_k": 0.194, "along_x_y_and_z_at_300_k_w_per_m_k": [0.191, 0.206, 0.183], "by_temperature_w_per_m_k": {"100 K": 0.174, "150 K": 0.186, "200 K": 0.19, "250 K": 0.192, "300 K": 0.194, "400 K": 0.195, "500 K": 0.195, "600 K": 0.196}, "notes_on_the_results": {"cautions": ["In this cell, some interpolated modes away from Γ are imaginary, and are left out."]}}, "run_times": ["r²SCAN+rVV10 relaxation, perturbation theory and Allen–Feldman sums in our DFT code (103 atoms): 4,081 s on 16 vCPUs (AMD EPYC)."]}